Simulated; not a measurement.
{"material": "amorphous Si₅₄B₃₄C₁₂ at 2.315 g/cm³", "nominal_atomic_percent": {"B": 34.0, "C": 12.0, "Si": 54.0}, "how_its_cells_were_made": "Learned potentials (NEPs) cooled 6 melts of about 100 atoms (starting temperature 2700 to 3700 K) at 5.8 to 30 K/ps, at the stated density. Of several coolings of each, the amorphous one of lowest energy was annealed by the learned potential PET-MAD. The amorphous ones were 4 from NEP89 and 2 from the NEP fitted to PBEsol. VASP, in r²SCAN+rVV10 without spin, then relaxed each glass's atoms at 0 K. Springs hindered gas molecules from forming while it was hot. The density is an input. So fast a quench leaves far more dangling bonds than a real film has, and the composition may really crystallise or unmix.", "cell": "Number 4 of 6. One cell's values scatter about the glass's.", "atoms_in_the_cell": {"B": 34, "C": 12, "Si": 54}, "structure": {"method": "A learned potential's quench, last relaxed in r²SCAN+rVV10 by our DFT code.", "cubic_cell_side_angstrom": 11.331, "positions_angstrom": {"B": [[1.17, 3.36, 5.26], [4.17, 9.81, 2.34], [3.03, 2.44, 0.13], [2.52, 0.99, 8.86], [6.43, 0.81, 3.38], [9.74, 9.3, 11.14], [1.74, 5.15, 10.94], [10.65, 10.32, 4.11], [11.28, 3.56, 6.34], [4.16, 2.41, 1.4], [4.34, 8.95, 0.72], [6.15, 5.26, 8.9], [2.75, 9.19, 3.11], [1.56, 3.7, 3.66], [1.87, 7.3, 9.74], [10.07, 0.17, 5.55], [0.17, 10.74, 2.75], [9.5, 7.35, 4.02], [3.44, 2.23, 9.77], [9.88, 8.84, 4.75], [0.1, 5.51, 10.46], [10.48, 3.28, 0.44], [9.06, 10.42, 4.62], [5.66, 9.4, 9.14], [0.26, 5.96, 8.63], [4.53, 6.25, 6.89], [3.6, 11.11, 8.17], [5.58, 10.91, 2.58], [5.56, 9.86, 1.34], [6.24, 3.3, 10.86], [10.67, 10.98, 7.08], [3.38, 2.74, 8.18], [2.28, 3.58, 10.61], [4.99, 2.74, 9.11]], "C": [[1.06, 0.85, 9.62], [2.66, 3.94, 8.9], [4.11, 9.84, 8.95], [7.7, 2.86, 10.31], [5.0, 6.02, 8.25], [7.73, 5.46, 8.66], [10.1, 4.69, 10.94], [0.33, 6.98, 9.76], [1.24, 6.7, 5.57], [2.76, 6.3, 10.59], [5.67, 2.41, 0.75], [5.44, 4.2, 9.89]], "Si": [[6.06, 1.54, 5.25], [11.22, 3.86, 2.46], [9.36, 5.8, 5.36], [9.15, 11.13, 10.46], [3.48, 3.66, 2.95], [6.82, 1.91, 8.84], [4.66, 3.44, 4.98], [7.71, 4.39, 2.46], [3.93, 5.26, 9.53], [10.91, 6.61, 2.64], [0.79, 2.13, 11.12], [4.63, 11.26, 6.36], [8.36, 7.21, 8.52], [0.04, 5.64, 6.63], [5.72, 9.34, 5.52], [1.52, 10.86, 10.91], [3.91, 6.08, 2.75], [4.77, 1.24, 10.94], [9.44, 3.86, 3.99], [8.83, 4.19, 9.59], [1.54, 5.73, 3.91], [8.36, 8.0, 0.62], [2.82, 2.61, 6.22], [2.61, 8.69, 8.37], [6.27, 6.12, 3.34], [1.56, 10.19, 4.4], [9.25, 5.71, 0.97], [3.74, 0.75, 2.68], [7.19, 10.09, 3.86], [3.76, 10.35, 10.72], [7.09, 2.09, 1.91], [0.0, 9.68, 0.94], [0.36, 9.41, 7.7], [7.09, 10.93, 9.34], [0.39, 8.46, 5.57], [9.09, 9.84, 6.55], [3.92, 8.18, 4.43], [7.78, 7.93, 2.95], [0.84, 4.02, 9.06], [5.77, 5.45, 5.55], [10.39, 8.29, 9.43], [6.97, 8.89, 7.56], [7.67, 4.91, 6.77], [10.31, 2.94, 8.1], [1.41, 0.6, 1.73], [7.7, 2.5, 6.7], [2.9, 7.3, 6.37], [9.77, 2.16, 5.59], [3.28, 7.22, 0.78], [1.44, 8.11, 1.92], [6.25, 8.78, 11.01], [10.7, 0.69, 8.76], [2.94, 0.64, 4.94], [8.81, 1.94, 0.27]]}}, "density": {"method": "It's an input.", "g_per_cm3": 2.31}, "pressure": {"method": "The static pressure at that density, in r²SCAN+rVV10 by our DFT code.", "known_error": "It was within 1.5 GPa of VASP's in 19 films. It depends on the quench, and isn't a prediction of a deposited film's stress.", "gpa": -4.2}, "thermal_conductivity": {"method": "Calculated by the harmonic theory of Allen and Feldman, in r²SCAN+rVV10 without spin, by our plane-wave PAW DFT code. That relaxed the cell's atoms again at its volume, to 0.003 eV/Å, and found its force constants by perturbation theory, at 500 eV and the k-point (¼, ¼, ¼). They were interpolated to 4×4×4 wavevectors. The long-ranged forces of the Born charges are left out in this cell, where the filled and empty levels at that k-point, which may be a defect's, lie within 0.5 eV, and the levels there are smeared by 0.05 eV. A mode's diffusivity sums its couplings to the others by the heat flux, and we gave that sum's delta function a Gaussian's standard deviation of 1.3 meV, which is four spacings of the lower half of the modes. The modes have Bose–Einstein statistics, and the structure is frozen at every temperature. Anharmonicity, the long free paths of sound waves, any electrons' heat and a film's interfaces are left out.", "known_error": "It failed its check, and can read far too low. For 17 films of silicon nitride, silicon and carbon at room temperature, it gave a median 0.7 of the measured value, and 0.4 to 1.0 for eight in ten. It told them apart no better than one constant does. Hydrogenated silicon came out at a third of the measured value, and a bulk diamond-like carbon at under a tenth. Three carbon films read 0.8 to 1.5 at room temperature, and 0.4 to 0.9 at 100 K.", "cautions": ["Some of these results are doubtful; see the notes after them."], "at_300_k_w_per_m_k": 0.787, "along_x_y_and_z_at_300_k_w_per_m_k": [0.863, 0.721, 0.777], "by_temperature_w_per_m_k": {"100 K": 0.427, "150 K": 0.59, "200 K": 0.689, "250 K": 0.749, "300 K": 0.787, "400 K": 0.831, "500 K": 0.853, "600 K": 0.866}, "notes_on_the_results": {"cautions": ["In this cell, halving or doubling the Gaussian changes the value at 100 K by 15%."]}}, "run_times": ["r²SCAN+rVV10 relaxation, perturbation theory and Allen–Feldman sums in our DFT code (100 atoms): 468 s on 16 vCPUs (AMD EPYC)."]}